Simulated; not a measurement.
{"formula": "Ba2MgWO6", "space_group": "Fm-3m", "property": "point defect", "of": {"defect": "Pr on Ba's site"}, "method": {"name": "r²SCAN supercell at one k-point, searched from several starting structures in PBEsol, relaxed in VASP, given its energies by single points in our DFT code, corrected for its size, and set against HSE06's band edges, with the 4f electrons of Pr held in the core, as many as Pr³⁺ has", "program": "VASP 6.6.1 for the supercells' structures, with our DFT code for their energies, our DFT code for the band edges and the permittivity, and pydefect 0.10.1 for the correction", "known_error": "This sort of defect wasn't checked systematically, but donors' levels deeper than 0.1 eV were 0.4 eV from measured ones on average, and anion vacancies' 0.6 eV; any level at which the 4f shell of Pr gains or loses an electron is missing, and so is any charge that needs one; formation energies were 0.5 eV off for Schottky and Frenkel pairs, nearly all in halides, and a like calculation of neutral oxygen vacancies was 0.8 eV off. All those tests but the oxygen vacancies' had VASP's energies for the supercells, and not our DFT code's. The cells weren't relaxed again in our DFT code, which would usually change the energies only slightly. A capture's relaxation and emission peak are more sensitive to that."}, "notes": ["Charges from +1 to −1 were calculated, in a supercell of 60 atoms whose images lie 9.9 Å apart. There, at one mean-value k-point, away from Γ, VASP relaxed nine defect structures with PBEsol, and then, with r²SCAN, the best at each charge that the defect held. A relaxation stops, often at its first step in the second functional, once it is predicted to gain under 4 meV more in the first or 8 meV in the second, and that gain is counted. One that runs out of steps may have up to 50 meV left. The size correction (after Kumagai and Oba) uses a static permittivity of 21.", "The competing phases have Pr only as trivalent, so a real phase with another valence could raise the defect's least cost.", "Only the nearest neighbours are listed, so longer bonds may be left out. In such a compound of W, HSE06's gap may be too wide as well as too narrow, and the levels' depths err with it. The edges' error also passes into the formation energies of charged states, and of those with a shallow or localised carrier.", "The remaining notes are on the crystal's structure and ground state.", "In a wide-gap oxide of Ti, V, Nb, Ta, Mo or W, the gap in r²SCAN is typically 0 to 15% below the measured edge of absorption, by our tests."], "caution": "Some of these results are doubtful; see the notes after them.", "values": {"host_band_gap_eV": 4.32, "stable_charges": [1, 0], "further_charges_may_be_stable": true, "transition_levels": [{"charges": "+1/0", "above_valence_band_eV": 3.64, "below_conduction_band_eV": 0.68, "kind": "electron localised at the defect"}], "formation_energy_with_fermi_level_at_valence_band_top_eV": {"+1": -3.07, "0": 0.57}, "formation_energy_with_fermi_level_in_mid_gap_eV": -0.91, "growth_for_these_energies": {"favours_the_defect": "most", "chemical_potentials_from_elements_at_0_K_eV": {"Pr": -3.54, "Ba": -3.04}, "in_equilibrium_with": ["elemental W", "solid MgO from the Materials Project", "solid Pr₂WO₆ from the Materials Project", "solid BaPr₂WO₇ (structure by analogy)"]}, "unpaired_electrons_outside_4f_shells": {"+1": 0, "0": 1}, "capture_of_a_carrier": {"charge_before": 0, "captures": "hole", "zero_phonon_line_eV": 3.64, "relaxation_energy_eV": 0.95, "mean_phonon_energy_meV": 75, "huang_rhys_factor": 12.7, "classical_barrier_to_nonradiative_capture_eV": 1.92, "emission_peak_if_radiative_eV": 2.69, "emission_width_at_300_K_eV": 0.66}}, "structure": {"cell": {"a": 8.113}, "sites": [["Ba", "8c", 0.25, 0.25, 0.25], ["Mg", "4a", 0, 0, 0], ["W", "4b", 0.5, 0.5, 0.5], ["O", "24e", 0.262, 0, 0]], "relaxed_in": "r²SCAN", "starting_structure": "a measured one from the Crystallography Open Database"}, "ground_state": {"method": "r²SCAN", "program": "our DFT code", "energy_above_hull_meV_per_atom": 0, "magnetic_order": "none"}, "notes_on_the_results": {"notes": ["Aligned by the mean electrostatic potential, HSE06's valence-band top lies 0.75 eV below r²SCAN's, and its conduction-band bottom 0.36 eV above r²SCAN's, whose gap is 3.21 eV with the supercell's settings. These values leave out spin–orbit coupling, which narrows the ground state's gap by 0.03 eV. Unless it is said below, a deep level stays put while those edges move, so its depth changes by that edge's shift.", "The formation energies and levels are from single points in our DFT code with r²SCAN, at the same k-point, on the structures that VASP relaxed: the perfect cell's and the defect's at charges of +1 and 0, and also as the trapped electron distorts it. The elements' energies are our DFT code's too, as the chemical potentials are. The structures, the spins, the orbitals that decide which states count and the relaxation that follows a capture are VASP's. So are r²SCAN's own gap and band edges above, and the energy by which the perfect crystal traps a carrier, which therefore compares only roughly with the energies here. Our DFT code holds the 4f electrons of Pr in the core too, with an f projector that was set by agreement with VASP.", "At the level (+1/0) the electron is localised on a single W (one with 6 O neighbours). Its energy is taken from the orbital that it fills, in the distorted cell with that orbital empty, since r²SCAN would spread it out, and moves with the conduction-band bottom from r²SCAN to HSE06. It isn't known whether the defect can turn negative, since no starting structure put a second electron into the first one's distortion.", "At a charge of +1, it has 12 O at 2.72 to 2.82 Å, where Ba had 12 O at 2.87 Å. At a charge of 0 the defect has the localised electron. 70% of its orbital is on one W, with 14% in all on two O nearby. The W's 6 bonds to O, of 1.94 Å, change by between −0.02 and +0.09 Å. Farther out, one Pr at 3.47 Å moves most, by 0.23 Å.", "At a charge of 0 the defect can capture a hole from the valence-band top, which frees 3.64 eV. The atoms then move, by 3.1 amu^½ Å in mass-weighted distance, and give 0.95 eV to phonons, so the emission peaks at 2.69 eV. Of that relaxation, 0.39 eV is the correction for the cell's size, mostly for the ions' polarisation beyond it. The motion and its forces are only those within the cell. By the forces that set off that motion, the phonons' mean energy is 75 meV, and so the Huang–Rhys factor is 13. That makes the band 0.63 eV wide at half its height in the cold, and 0.66 eV at 300 K. The two states' parabolas cross 1.9 eV up, which is the classical barrier to capture without light. Any error in HSE06's gap passes into these energies. Stiff modes rule the phonons' mean energy, so the Huang–Rhys factor is a lower bound. This isn't the light of a transition within Pr's own d or f shells, which wasn't calculated. The hole is taken from its band's edge, though by this method it first traps itself in this crystal, by 0.46 eV, which would lower the zero-phonon line by as much. In our tests in GaN, this method's emission peaks were 0.15 to 0.9 eV too low.", "The 4f electrons of Pr are held in the core, so any band edge, level or trapping that they would bring is left out. At a charge of −1 the extra electrons spread widely from each of the search's usual starting structures that settled in PBEsol, whose conduction band lies too low. So three distorted starting structures were relaxed again at a k-point where that band lies 0.07 eV higher. None gave a settled structure with those electrons localised in the gap. A DX centre isn't ruled out.", "By this method an electron also traps itself in the perfect crystal, by 0.35 eV, so no more than the rest of its depth binds it to the defect.", "O₂ is taken as no richer than at 1000 K and 1 bar, and all else is at 0 K. With the Fermi level less than 3.07 eV above the valence-band top its energy is below zero, so it would form until it had pushed the Fermi level back."]}, "run_times": {"this_property": ["Our DFT code, HSE06 single point (10 atoms, 4×4×4 k-mesh): 11 s on 16 vCPUs (AMD EPYC).", "Our DFT code, r²SCAN single point with band energies, 2 runs (10 atoms, 5×5×5 k-mesh): 5 s (bands at 16 k-points) and 7 s (bands at 4 k-points) on 4 vCPUs (Intel Xeon).", "Our DFT code, r²SCAN DFPT Γ-point phonons, permittivity and Born charges with their ground state (10 atoms, 4×4×4 k-mesh, further k-points of its own for the field's response): 27 s on 4 vCPUs (AMD EPYC).", "pydefect, finite-size charge corrections, 13 runs: 2 to 4 s each on 4 vCPUs (AMD EPYC), summing to 36 s.", "Our DFT code, r²SCAN single point, 3 runs (60 atoms, 1 k-point): from 8 s (charged cell) to 22 s (spin-polarised) on 16 vCPUs (Intel Xeon), summing to 38 s.", "Our DFT code, r²SCAN single point (60 atoms, 1 k-point): 15 s on 4 vCPUs (Intel Xeon).", "Its runs, timed or not, include those on the perfect crystal, and any on an element, but not those behind its hull of competing phases."]}}